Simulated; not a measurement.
{"material": "amorphous Ta₆₄Zr₂₆Al₁₀ oxide", "nominal_atomic_percent": {"Al": 3.06, "O": 69.42, "Ta": 19.57, "Zr": 7.95}, "how_its_cells_were_made": "The learned potential PET-MAD-S 1.6 cooled 6 melts of about 99 atoms (starting temperature 4200 to 4500 K) at 93 to 99 K/ps, with its pressure corrected to DFT's, to 45% of their starting temperature, and then to 300 K in a few ps. VASP, in r²SCAN+rVV10 without spin, then relaxed each glass's atoms and volume at 0 K. Springs kept the hot anions from pairing. So fast a quench leaves more disorder than a real glass has, and the composition may really crystallise or unmix.", "cell": "Number 5 of 6. One cell's values scatter about the glass's.", "atoms_in_the_cell": {"Al": 3, "O": 71, "Ta": 21, "Zr": 7}, "structure": {"method": "A learned potential's quench, last relaxed in r²SCAN+rVV10 by our DFT code.", "cubic_cell_side_angstrom": 11.054, "positions_angstrom": {"Al": [[0.83, 0.37, 6.79], [1.8, 10.52, 0.36], [8.17, 7.14, 10.61]], "O": [[2.07, 4.1, 6.78], [7.47, 9.96, 1.16], [3.06, 6.81, 2.49], [9.25, 6.15, 2.73], [6.33, 4.67, 9.28], [0.41, 10.0, 5.74], [5.03, 10.14, 3.05], [4.15, 7.95, 8.95], [5.02, 5.85, 7.44], [8.81, 5.88, 9.44], [5.15, 10.25, 7.59], [6.51, 7.09, 2.48], [0.09, 7.08, 6.13], [2.37, 6.36, 5.33], [5.65, 10.18, 10.11], [7.58, 5.68, 0.54], [4.09, 2.45, 7.21], [9.42, 7.77, 0.69], [9.34, 3.02, 9.22], [6.49, 7.38, 9.91], [6.11, 0.64, 5.59], [5.82, 8.39, 4.84], [4.67, 6.11, 4.33], [3.09, 9.23, 4.06], [1.7, 8.55, 7.86], [3.5, 3.55, 4.55], [3.72, 4.49, 8.88], [4.07, 5.99, 0.01], [10.71, 0.46, 8.05], [4.01, 2.77, 0.17], [1.39, 1.23, 11.05], [8.31, 8.94, 9.89], [0.58, 2.84, 2.03], [0.45, 6.05, 1.68], [3.61, 10.79, 0.96], [8.43, 2.49, 6.05], [6.59, 8.07, 7.35], [7.22, 5.68, 4.43], [2.49, 9.91, 9.85], [6.58, 2.26, 7.99], [8.69, 10.91, 5.59], [1.5, 10.52, 2.17], [7.72, 10.76, 8.1], [3.59, 8.78, 6.38], [0.27, 5.31, 7.93], [0.19, 9.78, 10.69], [10.07, 4.62, 5.7], [6.01, 4.11, 2.32], [8.06, 5.83, 6.71], [1.7, 4.27, 10.9], [10.08, 9.67, 2.1], [9.09, 8.32, 4.04], [1.13, 2.77, 8.91], [1.13, 1.79, 5.8], [7.04, 2.85, 10.95], [1.04, 4.74, 4.04], [4.95, 8.48, 1.11], [10.51, 7.74, 9.15], [5.85, 1.05, 1.65], [9.12, 8.51, 6.99], [9.41, 0.6, 10.93], [2.82, 4.47, 2.0], [0.69, 8.01, 3.7], [9.52, 4.01, 0.69], [8.66, 3.88, 3.5], [1.84, 8.0, 0.49], [1.75, 6.36, 9.76], [2.49, 0.11, 7.32], [3.04, 1.8, 2.5], [6.28, 4.11, 6.12], [3.51, 0.66, 4.79]], "Ta": [[2.94, 2.24, 5.77], [5.42, 3.77, 7.77], [0.8, 5.26, 5.92], [2.23, 6.12, 0.73], [5.63, 2.75, 1.06], [8.24, 4.26, 5.38], [4.96, 6.34, 9.44], [3.39, 9.68, 8.16], [3.13, 10.96, 2.87], [9.63, 9.37, 5.49], [10.29, 7.81, 2.55], [1.1, 8.28, 9.69], [9.25, 9.88, 0.4], [7.44, 1.03, 6.76], [5.6, 10.21, 0.95], [8.33, 4.15, 10.29], [2.16, 2.68, 1.05], [3.06, 5.25, 3.77], [6.72, 9.28, 8.74], [7.38, 5.51, 2.47], [1.8, 4.46, 8.86]], "Zr": [[9.68, 6.63, 7.68], [4.86, 10.07, 5.36], [10.48, 4.39, 2.45], [6.14, 6.61, 5.94], [4.74, 7.93, 3.03], [10.69, 1.52, 9.64], [1.77, 8.33, 5.48]]}}, "density": {"method": "The volume that VASP's r²SCAN+rVV10 gave after the learned potential's quench.", "known_error": "It was 4% from the measured density (root mean square) in 45 oxide glasses and dense films.", "g_per_cm3": 6.95}, "thermal_conductivity": {"method": "Calculated by the harmonic theory of Allen and Feldman, in r²SCAN+rVV10 without spin, by our plane-wave PAW DFT code. That relaxed the cell's atoms again at its volume, to 0.003 eV/Å, and found its force constants by perturbation theory, at 500 eV and Γ. They were interpolated to 4×4×4 wavevectors, with the long-ranged forces of the Born charges. A mode's diffusivity sums its couplings to the others by the heat flux, and we gave that sum's delta function a Gaussian's standard deviation of 1.1 meV, which is four spacings of the lower half of the modes. The modes have Bose–Einstein statistics, and the structure is frozen at every temperature. Anharmonicity, the long free paths of sound waves, any electrons' heat and a film's interfaces are left out.", "known_error": "It usually reads low, and it failed its check on films. For about 55 bulk oxide glasses at room temperature, it gave a median 0.8 of the measured value, and 0.65 to 1.1 for eight in ten. About a quarter of those were measured as diffusivities, which we multiplied by our own heat capacities. For 19 oxide and nitride films the median was 0.8 too, but that range was 0.5 to 1.6, and it predicted the changes between one laboratory's films no better than assuming none. In–Zn and In–Ga–Zn oxides read 0.45 to 0.75, and no oxide of Hf or Zr could be checked. Other temperatures are nearly unchecked, and the cold values can be much lower still, as Si₃N₄'s was at 100 K.", "at_300_k_w_per_m_k": 0.734, "along_x_y_and_z_at_300_k_w_per_m_k": [0.712, 0.732, 0.758], "by_temperature_w_per_m_k": {"100 K": 0.362, "150 K": 0.499, "200 K": 0.602, "250 K": 0.678, "300 K": 0.734, "400 K": 0.807, "500 K": 0.85, "600 K": 0.876}}, "dielectric_response": {"method": "Perturbation theory in r²SCAN+rVV10 by our DFT code, on a shifted 2×2×2 mesh, with the ions' part from the harmonic modes at Γ. One soft mode can dominate that part in a cell.", "known_error": "These weren't themselves checked against measurements. In 356 oxide cells both constants were a median 2% above those of a method in VASP, whose static constant erred by about 25% against measured oxides. That one was 1.6 to 1.8 times too high for five of nine films with much La or Zr, and only 0.4 to 0.6 of the four highest measured constants, those of Nb₂O₅, SrTa₂O₆, LaLuO₃ and a bismuth borate.", "electronic_dielectric_constant": 4.29, "static_dielectric_constant": 21.3, "mean_born_charges_e": {"Al": 3.26, "O": -2.46, "Ta": 6.04, "Zr": 5.45}}, "run_times": ["r²SCAN+rVV10 relaxation, perturbation theory with a field and Allen–Feldman sums in our DFT code (102 atoms): 610 s on 16 vCPUs (AMD EPYC)."]}